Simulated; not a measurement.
{"material": "monolayer GaSe on Mg(0001)", "family": "contacts to monolayer semiconductors", "design": {"channel": "GaSe", "contact": "Mg", "face": null}, "system": "monolayer GaSe on Mg(0001)", "channel": "GaSe", "contact": "Mg", "contact_structure": "hcp", "contact_face": "(0001)", "method": "One unstrained sheet on a slab of the contact, relaxed in r²SCAN+rVV10 by our DFT code, with 0.1 eV of Gaussian smearing, from a structure that the learned potential PET-MAD had chosen and relaxed. The free sheet's HSE06 band edges, with spin–orbit shifts from r²SCAN in VASP, are placed by the electrostatic potential at the sheet's innermost atoms. The values are the cells' weighted mean.", "check_against_measurements": {"summary": "Against published spectra of 18 monolayers on clean conductors (such as those of Bruix et al.), hole barriers were 0.20 eV off (root mean square, and 0.64 at worst), and the change from one channel to another 0.13 eV off, while three monolayer transistors' electron barriers (Xing et al. and Liu et al.) were 0.16 to 0.63 eV under the calculated ones. The change from one contact to another is much less sure: in those spectra it was 0.23 eV off, no better than predicting no change (0.20), and in devices, mostly of thicker flakes that were calculated as one sheet, it was 0.34 eV off against 0.42, a gain that rests on one laboratory's series, with only 5 of 14 large calculated changes measured at half their size or more. One more measured contact gave no result, as its relaxation didn't settle. A later comparison, with one spectrum each of MoSSe, WSSe, PtTe₂, phosphorene, arsenene and PbI₂ (such as that of Sakano et al.), was worse: their hole barriers were 0.38 eV off (0.73 for phosphorene), and a change of channel 0.41 eV, against 0.73 for predicting none. Beyond those, only the dichalcogenides of Mo and W, PtSe₂, InSe and GaSe were compared. The other properties, the metallic compounds and most of the other contacts weren't.", "properties": {"electron barrier": {"bar": "missed, with an error of 0.23 eV in a change of contact in spectra, against 0.20 for predicting no change, though it met the bar in devices and, over all the spectra, for a change of channel", "least_change_taken_as_resolved": "0.45 eV"}, "hole barrier": {"bar": "missed, with an error of 0.23 eV in a change of contact in spectra, against 0.20 for predicting no change, though it met the bar in devices and, over all the spectra, for a change of channel", "least_change_taken_as_resolved": "0.45 eV"}}, "failed": {"a barrier's change between two contacts, against spectra": "an error in a change of 0.23 eV, against a bar of 0.40 and 0.20 for predicting no change, though it beat that against devices"}}, "limits": "This is an ideal, clean and static contact to an undoped sheet, unlike a metal that is evaporated straight onto one. The free sheet's edges are moved rigidly, which leaves out the contact's screening of the gap and the mixing of their states. Barriers read from transistors can be far lower. Only pure Fe, Co and Ni have spin, and no charge density wave is looked for. The sheet can shift one thin slab's work function by up to about 0.3 eV.", "definitions": "The electron barrier is the sheet's conduction edge less the Fermi level, and the hole barrier the Fermi level less its valence edge. The spacing is between the two facing planes of atoms. The work of separation parts the two without letting either relax.", "free_sheet": {"structure": "GaSe type", "lattice_A": [3.75, 3.75], "ionisation_energy_eV": 6.312, "electron_affinity_eV": 3.324}, "values": {"electron_barrier_eV": 0.572, "hole_barrier_eV": 2.416, "work_function_of_slab_underside_eV": 3.893, "vacuum_level_change_on_adding_sheet_eV": 0.022, "rigid_work_of_separation_J_per_m2": 0.218, "spacing_between_outer_planes_A": 3.575}, "cells": [{"contact_thickness": "4 planes", "contact_strains": [0.0234, 0.0234], "area_A2": 36.54, "weight": 0.5, "values": {"electron_barrier_eV": 0.582, "hole_barrier_eV": 2.406, "work_function_of_slab_underside_eV": 3.897, "vacuum_level_change_on_adding_sheet_eV": 0.028, "rigid_work_of_separation_J_per_m2": 0.21, "spacing_between_outer_planes_A": 3.627}, "largest_force_eV_per_A": 0.004, "structure_from_learned_potential": {"cell_A": [[-0.0, 6.496, 0.0], [-5.625, -3.248, 0.0], [0.0, 0.0, 29.665]], "symbols": ["Ga", "Ga", "Se", "Se", "Ga", "Ga", "Se", "Se", "Ga", "Ga", "Se", "Se", "Mg", "Mg", "Mg", "Mg", "Mg", "Mg", "Mg", "Mg", "Mg", "Mg", "Mg", "Mg", "Mg", "Mg", "Mg", "Mg"], "positions_A": [[-4.463, -0.257, 21.498], [-4.472, -0.258, 19.044], [-4.467, 1.909, 22.662], [-4.455, 1.903, 17.838], [-0.717, -0.258, 21.491], [-0.703, -0.258, 19.035], [-0.712, 1.906, 22.662], [-0.714, 1.909, 17.838], [-2.589, 2.991, 21.503], [-2.588, 2.976, 19.053], [-2.588, 5.158, 22.665], [-2.592, 5.144, 17.858], [-0.006, 3.254, 14.709], [-2.82, 1.633, 14.702], [0.018, 0.013, 14.693], [-2.788, -1.59, 14.819], [-4.688, -1.624, 12.159], [-1.875, 0.0, 12.159], [-4.688, 1.624, 12.159], [-1.875, 3.248, 12.159], [0.0, 3.248, 9.584], [-2.813, 1.624, 9.584], [0.0, 0.0, 9.584], [-2.813, -1.624, 9.584], [-4.688, -1.624, 7.0], [-1.875, 0.0, 7.0], [-4.688, 1.624, 7.0], [-1.875, 3.248, 7.0]]}, "structure_after_dft": {"cell_A": [[-0.0, 6.496, 0.0], [-5.625, -3.248, 0.0], [0.0, 0.0, 29.665]], "symbols": ["Ga", "Ga", "Se", "Se", "Ga", "Ga", "Se", "Se", "Ga", "Ga", "Se", "Se", "Mg", "Mg", "Mg", "Mg", "Mg", "Mg", "Mg", "Mg", "Mg", "Mg", "Mg", "Mg", "Mg", "Mg", "Mg", "Mg"], "positions_A": [[-4.468, -0.271, 21.798], [-4.47, -0.272, 19.366], [-4.472, 1.897, 22.953], [-4.47, 1.895, 18.2], [-0.725, -0.271, 21.795], [-0.724, -0.271, 19.362], [-0.721, 1.895, 22.955], [-0.722, 1.897, 18.199], [-2.596, 2.982, 21.798], [-2.596, 2.981, 19.368], [-2.596, 5.144, 22.963], [-2.599, 5.141, 18.186], [-0.0, 3.248, 14.554], [-2.817, 1.626, 14.55], [0.005, -0.002, 14.548], [-2.808, -1.618, 14.618], [-4.688, -1.624, 11.941], [-1.875, 0.0, 11.941], [-4.688, 1.624, 11.941], [-1.875, 3.248, 11.941], [0.0, 3.248, 9.305], [-2.813, 1.624, 9.305], [0.0, 0.0, 9.305], [-2.813, -1.624, 9.305], [-4.688, -1.624, 6.686], [-1.875, 0.0, 6.686], [-4.688, 1.624, 6.686], [-1.875, 3.248, 6.686]]}}, {"contact_thickness": "5 planes", "contact_strains": [0.0234, 0.0234], "area_A2": 36.54, "weight": 0.5, "values": {"electron_barrier_eV": 0.562, "hole_barrier_eV": 2.426, "work_function_of_slab_underside_eV": 3.889, "vacuum_level_change_on_adding_sheet_eV": 0.015, "rigid_work_of_separation_J_per_m2": 0.226, "spacing_between_outer_planes_A": 3.524}, "largest_force_eV_per_A": 0.004, "structure_from_learned_potential": {"cell_A": [[-0.0, 6.496, 0.0], [-5.625, -3.248, 0.0], [0.0, 0.0, 32.208]], "symbols": ["Ga", "Ga", "Se", "Se", "Ga", "Ga", "Se", "Se", "Ga", "Ga", "Se", "Se", "Mg", "Mg", "Mg", "Mg", "Mg", "Mg", "Mg", "Mg", "Mg", "Mg", "Mg", "Mg", "Mg", "Mg", "Mg", "Mg", "Mg", "Mg", "Mg", "Mg"], "positions_A": [[-5.955, 3.155, 24.024], [-5.945, 3.152, 21.561], [-5.95, 5.315, 25.204], [-5.95, 5.332, 20.384], [-2.201, 3.157, 24.049], [-2.199, 3.148, 21.601], [-2.196, 5.325, 25.208], [-2.213, 5.303, 20.39], [-4.075, 6.403, 24.044], [-4.078, 6.399, 21.594], [-4.082, 8.572, 25.203], [-4.056, 8.559, 20.384], [-0.007, 3.239, 17.281], [-2.832, 1.641, 17.271], [0.01, 0.013, 17.229], [-2.789, -1.593, 17.333], [-4.688, -1.624, 14.713], [-1.875, 0.0, 14.713], [-4.688, 1.624, 14.713], [-1.875, 3.248, 14.713], [0.0, 3.248, 12.148], [-2.813, 1.624, 12.148], [0.0, 0.0, 12.148], [-2.813, -1.624, 12.148], [-4.688, -1.624, 9.578], [-1.875, 0.0, 9.578], [-4.688, 1.624, 9.578], [-1.875, 3.248, 9.578], [0.0, 3.248, 7.0], [-2.813, 1.624, 7.0], [0.0, 0.0, 7.0], [-2.813, -1.624, 7.0]]}, "structure_after_dft": {"cell_A": [[-0.0, 6.496, 0.0], [-5.625, -3.248, 0.0], [0.0, 0.0, 32.208]], "symbols": ["Ga", "Ga", "Se", "Se", "Ga", "Ga", "Se", "Se", "Ga", "Ga", "Se", "Se", "Mg", "Mg", "Mg", "Mg", "Mg", "Mg", "Mg", "Mg", "Mg", "Mg", "Mg", "Mg", "Mg", "Mg", "Mg", "Mg", "Mg", "Mg", "Mg", "Mg"], "positions_A": [[-6.006, 3.105, 24.296], [-6.003, 3.106, 21.861], [-6.002, 5.269, 25.46], [-6.003, 5.278, 20.698], [-2.252, 3.108, 24.305], [-2.252, 3.108, 21.875], [-2.251, 5.273, 25.465], [-2.258, 5.267, 20.691], [-4.126, 6.353, 24.303], [-4.126, 6.353, 21.872], [-4.13, 8.52, 25.459], [-4.121, 8.518, 20.699], [0.002, 3.243, 17.17], [-2.818, 1.629, 17.163], [0.007, 0.002, 17.143], [-2.8, -1.613, 17.214], [-4.688, -1.624, 14.549], [-1.875, 0.0, 14.549], [-4.688, 1.624, 14.549], [-1.875, 3.248, 14.549], [0.0, 3.248, 11.93], [-2.813, 1.624, 11.93], [0.0, 0.0, 11.93], [-2.813, -1.624, 11.93], [-4.688, -1.624, 9.313], [-1.875, 0.0, 9.313], [-4.688, 1.624, 9.313], [-1.875, 3.248, 9.313], [0.0, 3.248, 6.7], [-2.813, 1.624, 6.7], [0.0, 0.0, 6.7], [-2.813, -1.624, 6.7]]}}], "run_times": ["starting structure from the learned potential PET-MAD, 2 runs (28 to 32 atoms): 16 to 24 s each on 16 vCPUs (Intel Xeon).", "r²SCAN+rVV10 relaxation in our DFT code, 2 runs (28 to 32 atoms): 101 to 455 s each on 16 vCPUs (AMD EPYC, Intel Xeon).", "r²SCAN+rVV10 single point in our DFT code, 2 runs (28 to 32 atoms): 106 to 171 s each on 16 vCPUs (Intel Xeon).", "r²SCAN+rVV10 single points on the whole and its two parts in our DFT code, 2 runs (28 to 32 atoms): 42 to 101 s each on 16 vCPUs (AMD EPYC, Intel Xeon)."]}